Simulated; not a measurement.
{"material": "amorphous Ga₁₂Te₈₈", "nominal_atomic_percent": {"Ga": 12.0, "Te": 88.0}, "how_its_cells_were_made": "A learned potential (a NEP) cooled 6 melts of about 100 atoms (starting temperature 1200 K) at 0.7 K/ps, under 0.3 GPa, and another, PET-MAD, annealed them. VASP, in r²SCAN+rVV10 without spin, then relaxed each glass's atoms and volume at 0 K. The melts were cooled under a load, which was chosen to bring six trial glasses near their measured densities. So fast a quench leaves more disorder than a real glass has, and the composition may really crystallise or unmix.", "cell": "Number 5 of 6. One cell's values scatter about the glass's.", "atoms_in_the_cell": {"Ga": 12, "Te": 88}, "structure": {"method": "A learned potential's quench, last relaxed in r²SCAN+rVV10 by our DFT code.", "cubic_cell_side_angstrom": 15.291, "positions_angstrom": {"Ga": [[13.35, 10.08, 9.37], [12.68, 14.39, 4.42], [5.94, 1.76, 14.76], [9.71, 0.95, 10.45], [1.85, 7.16, 9.42], [8.28, 1.09, 2.85], [6.98, 4.94, 13.09], [6.25, 3.49, 4.26], [10.28, 1.59, 6.14], [8.68, 9.78, 1.16], [4.83, 11.91, 7.59], [1.9, 11.25, 9.94]], "Te": [[14.35, 7.0, 12.08], [9.08, 3.77, 7.05], [13.86, 10.55, 2.47], [11.03, 7.11, 3.59], [9.54, 7.51, 10.05], [11.25, 7.98, 14.85], [0.21, 2.25, 2.81], [3.47, 13.11, 10.92], [2.18, 3.6, 1.33], [7.18, 8.98, 6.83], [1.89, 13.94, 6.67], [6.66, 4.02, 10.62], [7.23, 7.57, 13.33], [6.63, 11.37, 1.35], [12.16, 8.88, 11.39], [5.25, 5.84, 4.67], [1.73, 7.84, 4.94], [4.63, 7.18, 1.6], [14.13, 10.83, 13.1], [9.43, 3.79, 13.49], [5.15, 9.42, 3.26], [7.17, 11.69, 12.55], [0.3, 5.45, 0.23], [9.46, 3.64, 10.47], [11.78, 4.22, 1.03], [4.28, 1.93, 3.35], [13.6, 10.53, 5.44], [5.9, 0.33, 1.78], [0.55, 14.92, 13.91], [4.06, 4.7, 7.56], [14.61, 8.57, 7.65], [14.71, 12.14, 10.27], [8.2, 0.08, 5.4], [13.97, 8.76, 15.14], [2.23, 9.0, 11.27], [9.89, 9.6, 3.57], [3.36, 5.06, 10.3], [11.22, 15.17, 12.33], [11.86, 4.83, 7.04], [1.6, 5.16, 4.37], [13.73, 7.93, 3.57], [8.36, 7.18, 0.52], [13.64, 0.82, 11.5], [11.0, 7.69, 7.8], [11.31, 0.47, 8.37], [14.15, 3.16, 13.21], [6.32, 10.6, 9.37], [10.32, 13.27, 3.91], [13.87, 13.26, 6.45], [1.2, 11.77, 14.35], [4.32, 0.5, 13.16], [6.59, 2.15, 6.59], [12.78, 1.92, 0.01], [10.28, 10.62, 14.59], [10.03, 14.88, 1.67], [6.23, 11.86, 5.35], [10.03, 11.57, 10.33], [8.63, 13.32, 8.58], [12.38, 1.67, 4.63], [15.25, 4.27, 6.49], [1.59, 5.45, 12.95], [7.38, 15.11, 10.22], [14.68, 6.16, 9.42], [1.79, 9.3, 0.29], [1.73, 2.21, 13.16], [7.58, 7.5, 4.35], [2.8, 11.07, 2.8], [4.99, 8.22, 10.19], [8.06, 13.14, 14.76], [11.22, 10.82, 7.92], [8.45, 1.24, 14.09], [1.71, 2.12, 10.09], [0.19, 0.27, 8.28], [4.3, 8.5, 14.49], [8.44, 3.62, 2.93], [1.17, 14.55, 2.77], [4.01, 13.16, 4.27], [2.4, 10.81, 7.3], [2.05, 2.58, 7.22], [3.36, 7.97, 7.3], [4.45, 11.66, 13.09], [5.28, 4.24, 14.88], [7.17, 6.75, 8.56], [13.95, 4.75, 2.86], [4.34, 14.51, 7.91], [13.95, 13.66, 2.15], [2.81, 14.73, 0.24], [12.69, 2.95, 9.0]]}}, "density": {"method": "The volume that VASP's r²SCAN+rVV10 gave after the learned potential's quench.", "known_error": "It was about 4% under the measured density in 32 chalcogenide glasses and films.", "g_per_cm3": 5.6}, "thermal_conductivity": {"method": "Calculated by the harmonic theory of Allen and Feldman, in r²SCAN+rVV10 without spin, by our plane-wave PAW DFT code. That relaxed the cell's atoms again at its volume, to 0.003 eV/Å, and found its force constants by perturbation theory, at 420 eV and Γ. They were interpolated to 4×4×4 wavevectors. The long-ranged forces of the Born charges are left out in this cell, where the filled and empty levels at that k-point, which may be a defect's, lie within 0.5 eV, and the levels there are smeared by 0.05 eV. A mode's diffusivity sums its couplings to the others by the heat flux, and we gave that sum's delta function a Gaussian's standard deviation of 0.26 meV, which is four spacings of the lower half of the modes. The modes have Bose–Einstein statistics, and the structure is frozen at every temperature. Anharmonicity, the long free paths of sound waves, any electrons' heat and a film's interfaces are left out.", "known_error": "It usually reads low, and it failed its check on changes. For about 35 chalcogenide glasses and films at room temperature, it gave a median of about 0.75 of the measured value, and 0.6 to 1.15 for eight in ten. Most bulk selenides read about 0.7, as did Ge₂Sb₂Te₅, the best-measured film, while one laboratory's films and two Te-rich glasses mostly read high. It followed the changes among bulk Ge–Ga–Se glasses, but among like tellurides it did worse than assuming none. Other temperatures are unchecked, and many such glasses soften or crystallise below 600 K.", "at_300_k_w_per_m_k": 0.134, "along_x_y_and_z_at_300_k_w_per_m_k": [0.137, 0.13, 0.134], "by_temperature_w_per_m_k": {"100 K": 0.127, "150 K": 0.131, "200 K": 0.133, "250 K": 0.133, "300 K": 0.134, "400 K": 0.134, "500 K": 0.134, "600 K": 0.134}}, "run_times": ["r²SCAN+rVV10 relaxation, perturbation theory and Allen–Feldman sums in our DFT code (100 atoms): 4,812 s on 16 vCPUs (AMD EPYC)."]}